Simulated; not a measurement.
{"formula": "YbAg2", "space_group": "I4/mmm", "property": "magnetic ordering temperature, exchange couplings and magnons", "method": {"name": "r²SCAN linear response, with a classical Monte Carlo", "program": "The DFT code and UppASD 6.0.2"}, "notes": ["The spins are turned slightly, with all the electrons free to relax, and the energy is mapped on E = −Σ J e·e over pairs of unit vectors, so a positive J favours parallel spins.", "The response is on a k-mesh of 720 points, with 72 empty bands and a smearing of 0.1 eV.", "The Curie–Weiss temperature is much rougher than an ordering temperature, and can have the wrong sign where couplings compete.", "The remaining notes are on the crystal's structure and ground state.", "A real form can lie above another if it is made at high pressure or temperature. DFT can also misrank two forms, as r²SCAN puts rutile above anatase, and hcp Co above bcc.", "r²SCAN binds trivalent Yb too weakly, by about 0.6 eV for each Yb atom beyond its usual error, and divalent YbCl₂ by 0.4, in our tests against measurement. It also puts Yb's filled 4f levels too high, which narrows the gap of a compound of divalent Yb or closes it."], "caution": "Some of these results are doubtful; see the notes after them.", "structure": {"cell": {"a": 3.674, "c": 9.452}, "sites": [["Yb", "2a", 0, 0, 0], ["Ag", "4e", 0, 0, 0.3247]], "relaxed_in": "r²SCAN", "starting_structure": "a calculated one from the Materials Project"}, "values": {"neel_temperature_K": null}, "ground_state": {"method": "r²SCAN", "program": "dft", "energy_above_hull_meV_per_atom": 34, "magnetic_order": "antiferromagnetic", "kind_of_order_is_decided_in_this_method": false}, "notes_on_the_results": {"notes": ["Because of the f moments of Yb, none of the figures below is given as a value.", "No d or f shell in it has a moment of over 0.25 μB, so the model takes the atoms with the largest moments for its spins. Such moments needn't act as rigid spins, so its temperatures may be far off.", "In this calculation it is a metal. Its spins are Yb 0.19 μB, with what they induce around them. Spin–orbit coupling is left out, and the functional describes the f moments of Yb badly, so what follows may be far from the truth.", "The chief couplings in meV, each with the first atom's number of such neighbours and how their spins lie: Yb–Yb −0.26 (4 at 3.67 Å, opposed), −0.23 (4 at 5.39 Å, opposed), −0.14 (4 at 5.39 Å, parallel), −0.06 (4 at 7.35 Å, parallel), −0.02 (16 at 7.49 Å, half opposed), −0.05 (2 at 9.45 Å, parallel).", "All of one atom's couplings add up to: Yb +1.04 meV. In such a sum each counts as positive where it favours this order. The model fades them out between 7 and 14 Å, and each sum is of the faded ones, though the chief couplings are given whole. Pairs that the crystal's symmetry relates have different couplings in this order, which no Heisenberg model on a rigid lattice would give. The couplings are therefore averaged for all but the magnons, and then add up to: Yb +0.76 meV. In the model, parallel spins lie 1.9 meV per spin above this order, with the structure held.", "Cooled in UppASD, the model ends in another collinear order, 0.05 meV per spin below this order. That gain is 11.9% of the cooled state's energy. In that state the Yb–Yb pairs at 5.39 Å that are opposed in this order have a mean cosine of 0.00, and the Yb–Yb pairs at 5.39 Å that are parallel in this order have a mean cosine of 0.00.", "In a classical Monte Carlo (UppASD) the cooled state orders at 1.3 K, against 3.4 K in mean field. That state isn't the collinear order that was calculated. Couplings from small turns may not hold so far from the calculated order, so they suggest only that turning some spins would lower it. Moments this small change their size as they turn, which the model leaves out, so the temperatures may be wrong by a factor of two or more. The Curie–Weiss temperature is −12 K.", "The remaining notes are on the crystal's structure and ground state.", "The crystal lies 34 meV per atom above another structure of this formula, one from the Materials Project in space group Imma.", "The magnetic order is undecided, since the lowest states are too close to rank with confidence. DFT often gives a metal weak moments that the real one lacks, so this one's may not be real.", "Spin–orbit coupling takes the ground state's density of states at the Fermi level from 1.09 to 1.88 per eV per atom. So large a change may come from a sharp peak, and is then unreliable."]}, "run_times": {"this_property": ["r²SCAN single point (6 atoms, 128 k-points, spin-polarised, light settings): 18 s on 4 vCPUs (AMD EPYC).", "r²SCAN single point with exchange couplings (6 atoms, 720 k-points, spin-polarised): 10 min on 16 vCPUs (AMD EPYC).", "UppASD, classical Heisenberg Monte Carlo temperature scan with the model's ground state and spin waves (2 spins and 174 couplings per cell, supercells of some thousands of spins): 40 s on 16 vCPUs (Intel Xeon).", "Together these used 2.9 vCPU-hours."]}}